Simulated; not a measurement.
{"series": "on β-Si₃N₄(0001) with 6.0 NH₂ and 6.0 NH per nm²: SiH₃(NSi₂H₆) binds at N–H and loses L as HL", "what_changes": "which ligand L reacts", "about": "These values are gathered from the members' own records, and the series may have further members that aren't given here. A pair of members is compared in the methods that have both. The methods disagree on it if two put it in opposite orders, each by more than any stated margin, and it's otherwise too close to tell if one is within that margin. Signs are counted likewise. A percentage is null where the mean size is within the margin. Agreement between methods doesn't show that they're right.", "quantities": [{"quantity": "the adsorption energy, in eV", "methods_and_checks": ["Plane-wave PAW DFT on slabs in the DFT code, with no zero-point terms. A learned potential proposed the structures, r²SCAN+rVV10 converged them, and any other method is a single point on those. This sort of step missed our check against measurements. Against 4 measured apparent activation energies, of silanes with silica's OH and of water with Al–CH₃, with zero-point terms added, r²SCAN+rVV10 was off by 0.27 eV on average (31% of their mean size), and too low in 2. On the same structures the error was 0.26 eV (30%) in HSE06-D3(BJ), 0.28 eV (33%) in rev-vdW-DF2, 0.48 eV (56%) in RPBE. Of 5 differences over 0.3 eV between those cases, r²SCAN+rVV10 had the right sign in 3, and was off by 0.45 eV (55%) on average. One reference was measured in supercritical CO₂, and one is our slope through two measured rates. No barrier of a metal precursor, or on a nitride, was checked. As a rough test of energies, one molecule's ligand exchanges in r²SCAN+rVV10 released this share of a whole cycle's measured heat, which includes the film's condensation: 72% for Al₂O₃. RPBE has no dispersion term, so can put a state that dispersion binds, as it does a large adsorbed molecule, far too high. The methods' agreement is therefore also counted without it. A value “on a cluster” is a hybrid's on the slab, corrected to the named method on a cluster that is cut from it, and so isn't independent of that hybrid's."], "members": [{"member": "H", "note": "Its own record lists a doubt.", "r²SCAN+rVV10": -0.48, "CCSD(T) on a cluster": -0.54, "HSE06-D3(BJ)": -0.6, "rev-vdW-DF2": -0.4, "RPBE": 0.38, "ωB97M-V": -0.55}, {"member": "NSi₂H₆", "note": "Its own record lists a doubt.", "r²SCAN+rVV10": -0.48, "CCSD(T) on a cluster": -0.55, "HSE06-D3(BJ)": -0.6, "rev-vdW-DF2": -0.4, "RPBE": 0.38, "ωB97M-V": -0.55}], "agreement": {"margin": 0.03, "all methods but CCSD(T) on a cluster and RPBE": {"on_each_member's_sign": {"agree": 2, "disagree": 0}, "on_each_pair's_order": {"agree": 0, "disagree": 0, "too_close_to_tell": 1}}, "all methods": {"on_each_member's_sign": {"agree": 0, "disagree": 2}, "on_each_pair's_order": {"agree": 0, "disagree": 0, "too_close_to_tell": 1}}, "HSE06-D3(BJ) against r²SCAN+rVV10": {"on_each_member's_sign": {"agree": 2, "disagree": 0}, "on_each_pair's_order": {"agree": 0, "disagree": 0, "too_close_to_tell": 1}, "mean_difference": -0.12, "mean_absolute_difference_as_percent_of_the_mean_size": 25.0, "mean_absolute_difference_in_changes_between_members_as_percent_of_their_mean_size": null}, "rev-vdW-DF2 against r²SCAN+rVV10": {"on_each_member's_sign": {"agree": 2, "disagree": 0}, "on_each_pair's_order": {"agree": 0, "disagree": 0, "too_close_to_tell": 1}, "mean_difference": 0.08, "mean_absolute_difference_as_percent_of_the_mean_size": 16.7, "mean_absolute_difference_in_changes_between_members_as_percent_of_their_mean_size": null}, "ωB97M-V against r²SCAN+rVV10": {"on_each_member's_sign": {"agree": 2, "disagree": 0}, "on_each_pair's_order": {"agree": 0, "disagree": 0, "too_close_to_tell": 1}, "mean_difference": -0.07, "mean_absolute_difference_as_percent_of_the_mean_size": 14.6, "mean_absolute_difference_in_changes_between_members_as_percent_of_their_mean_size": null}, "CCSD(T) on a cluster against r²SCAN+rVV10": {"on_each_member's_sign": {"agree": 2, "disagree": 0}, "on_each_pair's_order": {"agree": 0, "disagree": 0, "too_close_to_tell": 1}, "mean_difference": -0.065, "mean_absolute_difference_as_percent_of_the_mean_size": 13.5, "mean_absolute_difference_in_changes_between_members_as_percent_of_their_mean_size": null}, "RPBE against r²SCAN+rVV10": {"on_each_member's_sign": {"agree": 0, "disagree": 2}, "on_each_pair's_order": {"agree": 0, "disagree": 0, "too_close_to_tell": 1}, "mean_difference": 0.86, "mean_absolute_difference_as_percent_of_the_mean_size": 179.2, "mean_absolute_difference_in_changes_between_members_as_percent_of_their_mean_size": null}}}, {"quantity": "the reaction energy, in eV", "methods_and_checks": ["Plane-wave PAW DFT on slabs in the DFT code, with no zero-point terms. A learned potential proposed the structures, r²SCAN+rVV10 converged them, and any other method is a single point on those. This sort of step missed our check against measurements. Against 4 measured apparent activation energies, of silanes with silica's OH and of water with Al–CH₃, with zero-point terms added, r²SCAN+rVV10 was off by 0.27 eV on average (31% of their mean size), and too low in 2. On the same structures the error was 0.26 eV (30%) in HSE06-D3(BJ), 0.28 eV (33%) in rev-vdW-DF2, 0.48 eV (56%) in RPBE. Of 5 differences over 0.3 eV between those cases, r²SCAN+rVV10 had the right sign in 3, and was off by 0.45 eV (55%) on average. One reference was measured in supercritical CO₂, and one is our slope through two measured rates. No barrier of a metal precursor, or on a nitride, was checked. As a rough test of energies, one molecule's ligand exchanges in r²SCAN+rVV10 released this share of a whole cycle's measured heat, which includes the film's condensation: 72% for Al₂O₃. RPBE has no dispersion term, so can put a state that dispersion binds, as it does a large adsorbed molecule, far too high. The methods' agreement is therefore also counted without it. A value “on a cluster” is a hybrid's on the slab, corrected to the named method on a cluster that is cut from it, and so isn't independent of that hybrid's."], "members": [{"member": "H", "note": "Its own record lists a doubt.", "r²SCAN+rVV10": -0.97, "HSE06-D3(BJ)": -1.08, "rev-vdW-DF2": -0.91, "RPBE": -0.15, "ωB97M-V": -0.99}, {"member": "NSi₂H₆", "note": "Its own record lists a doubt.", "r²SCAN+rVV10": -0.17, "CCSD(T) on a cluster": -0.19, "HSE06-D3(BJ)": -0.26, "rev-vdW-DF2": -0.16, "RPBE": 0.01, "ωB97M-V": -0.19}], "agreement": {"margin": 0.03, "all methods but RPBE and CCSD(T) on a cluster": {"on_each_member's_sign": {"agree": 2, "disagree": 0}, "on_each_pair's_order": {"agree": 1, "disagree": 0}}, "all methods": {"on_each_member's_sign": {"agree": 1, "disagree": 0, "too_close_to_tell": 1}, "on_each_pair's_order": {"agree": 1, "disagree": 0}}, "HSE06-D3(BJ) against r²SCAN+rVV10": {"on_each_member's_sign": {"agree": 2, "disagree": 0}, "on_each_pair's_order": {"agree": 1, "disagree": 0}, "mean_difference": -0.1, "mean_absolute_difference_as_percent_of_the_mean_size": 17.5, "mean_absolute_difference_in_changes_between_members_as_percent_of_their_mean_size": 2.5}, "rev-vdW-DF2 against r²SCAN+rVV10": {"on_each_member's_sign": {"agree": 2, "disagree": 0}, "on_each_pair's_order": {"agree": 1, "disagree": 0}, "mean_difference": 0.035, "mean_absolute_difference_as_percent_of_the_mean_size": 6.1, "mean_absolute_difference_in_changes_between_members_as_percent_of_their_mean_size": 6.2}, "ωB97M-V against r²SCAN+rVV10": {"on_each_member's_sign": {"agree": 2, "disagree": 0}, "on_each_pair's_order": {"agree": 1, "disagree": 0}, "mean_difference": -0.02, "mean_absolute_difference_as_percent_of_the_mean_size": 3.5, "mean_absolute_difference_in_changes_between_members_as_percent_of_their_mean_size": 0.0}, "RPBE against r²SCAN+rVV10": {"on_each_member's_sign": {"agree": 1, "disagree": 0, "too_close_to_tell": 1}, "on_each_pair's_order": {"agree": 1, "disagree": 0}, "mean_difference": 0.5, "mean_absolute_difference_as_percent_of_the_mean_size": 87.7, "mean_absolute_difference_in_changes_between_members_as_percent_of_their_mean_size": 80.0}}}]}